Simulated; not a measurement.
{"formula": "La8CoRuPt2", "space_group": "P2/m", "property": "plasma frequency and Fermi velocity", "method": {"name": "r²SCAN", "program": "The DFT code and BoltzTraP2 26.3.1", "known_error": "In our tests on 28 metals, its plasma frequencies missed the measured ones by 13% in the median and were mostly too high, most of all in the magnets Fe and FeSn, at 1.7 and 2.6 times the measured."}, "notes": ["BoltzTraP2 interpolated the bands from 1151 irreducible k-points. The sums over the Fermi surface are at 300 K, without spin–orbit coupling. The plasma frequency is Drude's, unscreened. All electrons are taken to have one mean free path λ, which isn't calculated. Correlations that make electrons heavier are left out.", "The remaining notes are on the crystal's structure and ground state.", "r²SCAN puts the magnetic metals Cr, Fe and Co too low in energy beside many of their compounds, so one that has been made can seem unstable, most of all where that element is among its competing phases."], "values": {"plasma_frequency_eV": 2.46, "rms_fermi_velocity_1e5_m_per_s": 3.16, "resistivity_times_mean_free_path_1e-16_ohm_m2": 27.3, "lowest_plasma_frequency_eV": 2.16, "highest_plasma_frequency_eV": 2.94, "resistivity_times_mean_free_path_along_best_axis_1e-16_ohm_m2": 19.4, "resistivity_times_mean_free_path_along_worst_axis_1e-16_ohm_m2": 34.5}, "structure": {"cell": {"a": 6.58, "b": 8.572, "c": 6.935, "beta": 91.39}, "sites": [["La", "2m", 0.3605, 0, 0.2512], ["La", "2n", 0.3616, 0.5, 0.2518], ["La", "4o", 0.1387, 0.2444, 0.7824], ["Co", "1a", 0, 0, 0], ["Ru", "1b", 0, 0.5, 0], ["Pt", "2l", 0.5, 0.2495, 0.5]], "relaxed_in": "r²SCAN", "starting_structure": "a calculated one from the Alexandria database"}, "ground_state": {"method": "r²SCAN", "program": "dft", "energy_above_hull_meV_per_atom": 80, "magnetic_order": "none"}, "notes_on_the_results": {"notes": ["The plasma frequency is 2.94 eV at 18° from the normal to the bc plane, 2.21 at 18° from c and 2.16 along b, with a root mean square of 2.46. On their own k-mesh, these sums have 0.76 states per eV and atom at the Fermi level.", "The resistivity times λ is 19.4 × 10⁻¹⁶ Ω m² at 21° from the normal to the bc plane, 34.0 along b and 34.5 at 21° from c, with a harmonic mean of 27.3."]}, "run_times": {"this_property": ["r²SCAN single point with band energies, 8 runs (12 atoms, 108 k-points): from 30 s (bands at 168 k-points) to 2.1 min (bands at 320 k-points) on 16 vCPUs, summing to 7.4 min.", "BoltzTraP2, band interpolation and Boltzmann transport, 4 runs (12 atoms, 9 bands): from 2 s (65 irreducible k-points) to 7 s (1,151 irreducible k-points) on 4 vCPUs (AMD EPYC), summing to 15 s.", "Together these used 2.0 vCPU-hours."]}}